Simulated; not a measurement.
{"film": "amorphous Ga₂O₃", "defect": "an added O₂ molecule", "series": "O₂ molecules in amorphous Ga₂O₃, from site to site", "method": "Plane-wave PAW DFT in our DFT code, at the one k-point (¼, ¼, ¼) and at the film's own fixed lattice. r²SCAN found the structures, with the middle of a smooth cutoff at 330 eV in the searches and then at 540 eV. HSE06, DD-PBE0 and HISS are single points at those structures, at 510 eV. DD-PBE0 has 1/ε∞ = 0.307 of exact exchange, by the film's calculated ε∞, and HISS is a double range-separated hybrid. An even number of electrons was relaxed without spin, and then tested for a lower magnetic state in r²SCAN, but not in the hybrids. \"HSE06, relaxed\" is no single point, but has each structure converged again in HSE06. At each charge DFT relaxed starting structures about the site. Where a first round of those gave a form of the wanted sort, with an even number of electrons, a learned potential proposed more. The lowest form of that sort was taken, which needn't be the lowest in the cell. Where hops were searched, it then settled, step by step, into any lower minimum that it reaches with its charge kept, either over less than 0.2 eV or, if that minimum is no hop away, by a way no higher than its lowest hop. The film wasn't annealed about it. The two added O stay bonded: as a molecule at 0, a superoxide at −1 and a peroxide at −2. Unlike other even forms, the molecule was relaxed with spin, as a triplet, and has to keep at least 1.4 of its spin of 2 on its own atoms. Two separate added O may lie lower, and so may the charge −4, as two oxide ions. The first starts lay within about 3.5 Å of the chosen O, and were followed wherever they relaxed to. No dispersion correction was added, which would lower a molecule's energy in the film. Its turning and rattling are treated as harmonic vibrations, which is crude in a wide void. A formation energy has the Fermi level at the same method's conduction edge, counts O from ½O₂ at rest, and has Kumagai and Oba's correction for a charge's images. A level (q/q′) is the Fermi level at which those charges' lowest forms tie. Unless they say otherwise, levels are counted from the same method's conduction edge in the perfect cell, with its atoms at rest, so a positive one is in the band. The valence edge is that cell's highest filled level, and a level under it means that the holes would rather be in the band. Two charges' forms may lie at different places, and what is calculated from both then includes the energy of that move. The edges are from a 2×2×2 mesh through Γ. Electrons that spread over more than a quarter of the atoms are the band's, and give no value. Atoms' charges and spins, lengths and harmonic wavenumbers are r²SCAN's, the last with all but the defect's own atoms held. A free energy adds the ideal gases, those atoms' modes and an O₂'s spin states, less the chosen O's three modes for each O of the film that those atoms include or replace, and no other change in the film's vibrations or edges. To see whether the glass itself had relaxed, each of r²SCAN's forms was undone and relaxed, which can miss a gain. A form one hop away wasn't, and may include one. It's the end of a hop that was recorded, and others may end lower. In, Ga and Zn count as bonded to O, F or N within 2.65, 2.35 and 2.5 Å, and to Cl within 0.35 more. Two anions are bonded within 2.1 Å, or 2.3 with Cl. A metal's count of O leaves out an added O₂. Its bond to O is broken or made if it passes that length by 0.15 Å on both sides. Coordinates are in Å from the middle of the defect's anions, or from the O that has most of a lone hole, as are a form's distances to the chosen site and to other forms. The film's change leaves out any atom that is added or taken out, with its bonds.", "film's_making": "The film is modelled by 8 cubic, periodic and stoichiometric cells of 180 atoms, with no surface and no hydrogen of their own. A learned potential cooled each from a melt, at 10 K/ps from 1,900 to 700 K, at no pressure. r²SCAN relaxed the cells to zero pressure, though a cube keeps a shear stress of about 1 GPa, and aged them: it put a vacancy (neutral, and +2) or a proton at each O, or a hydride beside each metal atom, relaxed, undid that and relaxed again, and kept any form that was over 0.04 eV lower with no O–O or metal–metal bond. A wider search can still find lower ones. A sputtered or ALD film isn't made so, and its structure may differ.", "known_errors": "At 30 sites of ten such defects in three compositions, r²SCAN's search was repeated with up to twice the starts and other random shakes. Of their 55 forms, 51 kept their energy within 0.05 eV. The other four differed by 0.3 to 0.5 eV (20 to 35% of r²SCAN's mean gap), two each way, so a search can miss a lower form. In cells four times as large, relaxed again in r²SCAN at the lower cutoff and with no new search, 55 formation energies moved by 0.13 eV, and 39 levels by 0.12 (root mean squares; both about 9% of that gap). Those of charged added O, of two holes and of two trapped electrons moved by up to 0.5. At the same structures, 16 r²SCAN levels differed in VASP by 0.04 eV, and 47 formation energies by 0.08 (root mean squares; 3 and 6% of that gap). From each method's conduction edge, 27 two-electron levels of added O, and of N, F or Cl in an O's place, lay on average 0.60 eV higher in r²SCAN than in the RPA with G₀W₀'s edge, and 0.42 higher in HSE06 (20 and 14% of G₀W₀'s gap). DD-PBE0's and HISS's differed from the RPA's by 2 and 4% of it (root mean squares).", "lab_check": "No energy or level of this defect in an amorphous film was compared with a measurement, so those and their trends with composition are unchecked. We found no sound measured energy of a peroxide of In, Ga or Zn. In crystals, the enthalpies of making Li₂O₂, SrO₂ and BaO₂ from their metals' oxides and O₂ were compared with measured ones, at 298 K and with r²SCAN's harmonic modes. HSE06's were too high by 0.29 eV for each added O (a root mean square; 49% of their size), which misses our bar of 0.2 eV, DD-PBE0's by 49%, HISS's by 41% and r²SCAN's by 27%. HSE06's changes between metals were off by 17% of the measured changes, within our bar of 50%. HSE06's gap of amorphous InGaZnO₄ is 21% under measured ones, and DD-PBE0's and HISS's are 8 to 9% over.", "cell": {"atoms": "Ga72 O108", "side_Å": 12.82, "film's_density_g/cm³": 5.26}, "site": "cell 4, site 153, an O that was chosen beside its cell's widest void", "cell's_gap_eV": {"r²SCAN": 2.46, "HSE06": 3.62, "DD-PBE0": 4.93, "HISS": 4.68, "HSE06, relaxed": 3.64}, "calculated_static_permittivity_in_the_correction": 11.1, "charges": [{"charge": "0", "starting_structures": "27, of which 1 shared their charge with a band, or had another spin on the molecule", "it_is": "a triplet O₂ molecule", "bonds": ["O–O at 1.203 Å"], "its_anions": [{"atom": "O", "its_metals_(and_how_many_O_each_has)": "none", "Bader_charge_e": -0.11, "spin": 0.86}, {"atom": "O", "its_metals_(and_how_many_O_each_has)": "none", "Bader_charge_e": 0.03, "spin": 1.0}], "from_the_chosen_site_Å": 2.37, "film's_change": {"furthest_move": "O by 0.17 Å"}, "atoms_within_3.5_Å_xyz": "O 0.18 0.31 0.48; O -0.18 -0.31 -0.48; O 0.10 -2.11 1.40; O 0.63 1.83 -1.77; O -2.46 -0.50 1.19; O 2.32 -0.68 -1.40; O -1.74 2.27 -0.15; Ga -2.16 1.34 1.40; Ga 0.02 2.89 -0.41; O -1.72 -0.93 -2.39; O 1.00 2.82 1.10; O 0.54 -2.86 -1.39; Ga -1.55 -1.81 2.22; Ga 2.19 0.98 -2.20; O 1.45 0.13 2.95; O 3.04 1.11 0.62; Ga 1.49 -1.61 2.46; O -1.03 1.83 2.73; Ga 3.40 -0.59 0.09; Ga -1.43 -2.63 -1.80", "its_own_atoms'_wavenumbers_cm⁻¹": [1595, 240, 204, 178, 163, 135], "formation_energy_eV": {"r²SCAN": 0.72, "HSE06": 1.11, "DD-PBE0": 1.07, "HISS": 1.0, "HSE06, relaxed": 1.11}, "to_add_for_a_free_energy_eV": {"against": "0.2 bar of O₂", "100 °C": 0.67, "250 °C": 0.91}}, {"charge": "−1", "starting_structures": "14, of which 1 shared their charge with a band, or had another spin on the molecule", "it_is": "a superoxide ion", "bonds": ["O–O at 1.322 Å"], "its_anions": [{"atom": "O", "its_metals_(and_how_many_O_each_has)": "none", "Bader_charge_e": -0.27, "spin": 0.61}, {"atom": "O", "its_metals_(and_how_many_O_each_has)": "Ga at 2.05 Å (4 O)", "Bader_charge_e": -0.53, "spin": 0.31}], "from_the_chosen_site_Å": 2.44, "film's_change": {"furthest_move": "Ga by 0.31 Å", "bonds_broken": "1 Ga–O"}, "its_own_atoms'_wavenumbers_cm⁻¹": [1177, 394, 290, 229, 206, 186], "highest_filled_Kohn–Sham_level,_where_it's_over_the_valence_edge_and_lies_at_the_defect,_from_the_conduction_edge_eV": {"r²SCAN": -0.25, "HSE06": -1.52, "DD-PBE0": -2.86, "HISS": -2.67, "HSE06, relaxed": -1.38}, "formation_energy_eV": {"r²SCAN": 0.64, "HSE06": 0.76, "DD-PBE0": 0.2, "HISS": 0.22, "HSE06, relaxed": 0.74}, "of_which_the_images'_correction_in_r²SCAN_eV": 0.12, "to_add_for_a_free_energy_eV": {"against": "0.2 bar of O₂", "100 °C": 0.71}}, {"charge": "−2", "starting_structures": "40", "it_is": "a peroxide ion", "bonds": ["O–O at 1.497 Å"], "its_anions": [{"atom": "O", "its_metals_(and_how_many_O_each_has)": "Ga at 2.07 Å (4 O), Ga at 2.09 Å (4 O), Ga at 2.09 Å (4 O)", "Bader_charge_e": -0.72}, {"atom": "O", "its_metals_(and_how_many_O_each_has)": "Ga at 1.95 Å (4 O), Ga at 2.08 Å (5 O), Ga at 2.11 Å (4 O)", "Bader_charge_e": -0.75}], "from_the_chosen_site_Å": 4.51, "film's_change": {"furthest_move": "O by 1.01 Å", "move_over_0.5_Å": "2 O and 1 Ga", "bonds_broken": "1 Ga–O", "bonds_made": "2 Ga–O"}, "its_own_atoms'_wavenumbers_cm⁻¹": [885, 542, 459, 394, 329, 228], "formation_energy_eV": {"r²SCAN": -1.08, "HSE06": -1.09, "DD-PBE0": -2.18, "HISS": -1.99, "HSE06, relaxed": -1.15}, "of_which_the_images'_correction_in_r²SCAN_eV": 0.46, "to_add_for_a_free_energy_eV": {"against": "0.2 bar of O₂", "100 °C": 0.79}}], "between_the_charges'_forms_in_r²SCAN_Å": {"0 and −1": 0.3, "0 and −2": 6.9, "−1 and −2": 6.9}, "levels_from_the_conduction_edge_eV": {"(0/−2)": {"r²SCAN": -0.9, "HSE06": -1.1, "DD-PBE0": -1.62, "HISS": -1.49, "HSE06, relaxed": -1.13}, "(0/−1)": {"r²SCAN": -0.08, "HSE06": -0.35, "DD-PBE0": -0.86, "HISS": -0.77, "HSE06, relaxed": -0.37}, "(−1/−2)": {"r²SCAN": -1.72, "HSE06": -1.86, "DD-PBE0": -2.38, "HISS": -2.21, "HSE06, relaxed": -1.89}}, "correlation_energy_U,_the_second_electron's_level_less_the_first's_eV": {"r²SCAN": -1.65, "HSE06": -1.51, "DD-PBE0": -1.52, "HISS": -1.44, "HSE06, relaxed": -1.52}, "stablest_of_these_charges_at_the_conduction_edge,_before_any_hop": {"r²SCAN": "−2", "HSE06": "−2", "DD-PBE0": "−2", "HISS": "−2", "HSE06, relaxed": "−2"}, "those_methods_agree_on_it": true, "notes": ["At charge −1, in r²SCAN, the highest filled level lies over the conduction edge or within 0.3 eV of it, so in a larger cell the band may take its electrons."], "note_on_the_runs": "A run of rough relaxations has up to four, with the time of all and the steps of the longest.", "run_times": ["rough r²SCAN relaxations of a search, in our DFT code, 7 runs (182 atoms): 565 to 3,062 s each on 8 vCPUs (AMD EPYC, Intel Xeon).", "rough r²SCAN relaxations of a search, in our DFT code, 28 runs (180 to 182 atoms): 139 to 2,113 s each on 4 vCPUs (AMD EPYC, Intel Xeon).", "relaxations with a learned potential, and not DFT, 2 runs (182 atoms): 11 s each on one shared H100.", "r²SCAN relaxation and single point, in our DFT code (182 atoms): 432 s on 16 vCPUs (AMD EPYC).", "single points in HSE06, DD-PBE0, HISS, with the search for lower states, in our DFT code, 3 runs (182 atoms): 47 to 185 s each on one H100.", "HSE06 relaxation and single point, in our DFT code, 3 runs (182 atoms): 25 to 79 s each on one H100.", "r²SCAN force constants by finite differences, in our DFT code, 4 runs (180 to 182 atoms): 192 to 4,223 s each on 8 vCPUs (AMD EPYC, Intel Xeon).", "r²SCAN relaxation and single point, in our DFT code, 2 runs (182 atoms): 236 to 541 s each on 8 vCPUs (AMD EPYC, Intel Xeon).", "the molecule O₂ in each method, in our DFT code (2 atoms): 46 s on one H200.", "rough r²SCAN relaxations of a search, in our DFT code (180 atoms): 8 s on one H200.", "r²SCAN relaxation and single point, in our DFT code (180 atoms): 11 s on one H200.", "single points in HSE06, DD-PBE0, HISS, with the search for lower states, in our DFT code (180 atoms): 58 s on one H200.", "HSE06 relaxation and single point, in our DFT code (180 atoms): 18 s on one H200.", "single points in r²SCAN, HSE06, DD-PBE0, HISS, with the search for lower states, in our DFT code (180 atoms): 122 s on one H200.", "single points in HSE06, with the search for lower states, in our DFT code (180 atoms): 39 s on one H200."]}